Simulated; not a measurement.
{"formula": "Y3GaS6", "space_group": "Cmc2_1", "property": "point defect", "of": {"defect": "interstitial S"}, "method": {"name": "HSE06 supercell at one k-point, with the atoms held where r²SCAN left them after a search in PBEsol, and corrected for its size", "program": "VASP 6.6.1, with our DFT code for the band gap and the permittivities, and pydefect 0.10.1 for the correction", "known_error": "This sort of defect wasn't checked systematically, but donors' levels deeper than 0.1 eV were 0.3 eV from measured ones on average, and anion vacancies' 0.5 eV."}, "notes": ["Charges from +2 to −2 were calculated, in a supercell of 60 atoms whose images lie 10.7 Å apart. There, at one mean-value k-point, away from Γ, VASP relaxed 16 defect structures with PBEsol, and then, with r²SCAN, the best at each charge that the defect held. A relaxation stops, often at its first step in the second functional, once it is predicted to gain under 4 meV more in the first or 8 meV in the second, and that gain is counted. One that runs out of steps may have up to 50 meV left. The size correction (after Kumagai and Oba) uses a static permittivity of 12.3 to 13.3 by axis.", "VASP then ran HSE06 on six of the defect's structures and on the perfect cell, with the atoms held. Those are the states that were stable in r²SCAN or might become so, and the hybrid hasn't tested any other charge. The valence-band top is the perfect cell's highest level, moved by r²SCAN's step from its k-point to the true top, and the gap of 3.1 eV is HSE06's by our DFT code.", "Only its likeliest places were calculated, so a lower one may have been missed. Only the nearest neighbours are listed, so longer bonds may be left out.", "The remaining notes are on the crystal's structure and ground state.", "The gap in r²SCAN is typically 20 to 30% too narrow, by our tests."], "caution": "Some of these results are doubtful; see the notes after them.", "structure": {"cell": {"a": 10.694, "b": 13.287, "c": 6.451}, "sites": [["Y", "4a", 0, 0.0984, 0], ["Y", "8b", 0.185, 0.4002, 0.0875], ["Ga", "4a", 0, 0.2996, 0.6251], ["S", "4a", 0, 0.2832, 0.2758], ["S", "4a", 0, 0.459, 0.7691], ["S", "8b", 0.1626, 0.03, 0.2928], ["S", "8b", 0.1647, 0.2331, 0.8025]], "relaxed_in": "r²SCAN", "starting_structure": "a calculated one from the Materials Project"}, "values": {"host_band_gap_eV": 3.1, "stable_charges": [2, 0, -2], "transition_levels": [{"charges": "+2/0", "above_valence_band_eV": 0.82, "below_conduction_band_eV": 2.27}, {"charges": "0/-2", "above_valence_band_eV": 2.26, "below_conduction_band_eV": 0.83}]}, "ground_state": {"method": "r²SCAN", "program": "our DFT code", "energy_above_hull_meV_per_atom": 0, "magnetic_order": "none"}, "notes_on_the_results": {"notes": ["As the Fermi level rises through the gap, the defect's charge goes from +2 to 0, then −2. (+2/0) lies 0.82 eV above the valence-band top and 2.27 eV below the conduction-band bottom. It takes more than one electron at once (negative U), and there the charge +1 lies 0.51 eV higher. (0/−2) lies 2.26 eV above the valence-band top and 0.83 eV below the conduction-band bottom. It takes more than one electron at once (negative U), and there the charge −1 lies 0.41 eV higher.", "Counting from the valence-band top, the study from r²SCAN's energies, in the same gap, has (+2/0) at 0.80 eV; (0/−2) at 2.24 eV.", "At a charge of −2, it has 1 Ga at 2.35 Å and 3 Y at 2.66 to 2.70 Å. At a charge of 0, it has 1 S at 2.04 Å, and one S atom has moved 1.1 Å away from it. At a charge of +2, it has 2 S at 2.10 Å.", "HSE06 often makes so wide a gap too narrow, by a few tenths of an eV or, in the widest, by over 2 eV, so levels may lie further from one edge or both than is given, and one just inside the true gap may be missed."]}, "run_times": {"this_property": ["Our DFT code, r²SCAN single point (20 atoms, 24 k-points): 18 s on 4 vCPUs (AMD EPYC).", "Our DFT code, HSE06 single point with band energies (20 atoms, 36 k-points, bands at 3 k-points): 2.4 min on 32 vCPUs (AMD EPYC).", "Our DFT code, r²SCAN single point with band energies (20 atoms, 54 k-points, bands at 4 k-points): 39 s on 4 vCPUs (AMD EPYC).", "Our DFT code, r²SCAN DFPT Γ-point phonons, permittivity and Born charges with their ground state (20 atoms, 48 k-points, further k-points of its own for the field's response): 91 s on 16 vCPUs (AMD EPYC).", "pydefect, finite-size charge corrections, 27 runs: 2 to 4 s each on 4 vCPUs (AMD EPYC), summing to 69 s.", "Its runs, timed or not, include those on the perfect crystal, and the semilocal search for the defect's structures."]}}